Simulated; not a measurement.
{"formula": "CuMg2GaS4", "space_group": "I-42m", "property": "point defect", "of": {"defect": "Co on Mg's site"}, "method": {"name": "DD-RSH-CAM supercell at one k-point, with the atoms held where r²SCAN left them after a search in PBEsol, and corrected for its size", "program": "VASP 6.6.1, with our DFT code for the band gap and the permittivities, and pydefect 0.10.1 for the correction", "known_error": "Only four levels of V to Ni in semiconductors were checked, which were 0.5 eV from measured ones on average and up to 1.2."}, "notes": ["Charges from +3 to −3 were calculated, in a supercell of 48 atoms whose images lie 10.3 Å apart. There, at one mean-value k-point, away from Γ, VASP relaxed 34 defect structures with PBEsol, and then, with r²SCAN, the best at each charge that the defect held. A relaxation stops, often at its first step in the second functional, once it is predicted to gain under 4 meV more in the first or 8 meV in the second, and that gain is counted. One that runs out of steps may have up to 50 meV left. The size correction (after Kumagai and Oba) uses a static permittivity of 7.5 to 7.7 by axis.", "VASP then ran DD-RSH-CAM on six of the defect's structures and on the perfect cell, with the atoms held. Those are the states that were stable in r²SCAN or might become so, with any other spin that lay lowest in PBEsol but that neither of the two could hold, and the hybrid hasn't tested any other charge. The valence-band top is the perfect cell's highest level, moved by r²SCAN's step from its k-point to the true top, and the gap of 4.0 eV is DD-RSH-CAM's by our DFT code. DD-RSH-CAM's share of exact exchange falls from 100% at short range to 19% at long range, which is the inverse of the crystal's electronic permittivity, and is half way between at 0.4 Å. In our tests DD-RSH-CAM gives Cu₂O its measured gap, but makes those of CuCl, CuBr and CuI 0.5 to 0.8 eV too wide.", "Where Co has a partly filled d or f shell, its levels are less sure, since its structures and spins come from semilocal functionals, and a hybrid too can misplace such a shell.", "Only the nearest neighbours are listed, so longer bonds may be left out.", "The remaining notes are on the crystal's structure and ground state.", "r²SCAN puts Cu's and Ag's filled d levels too high, so such a compound's gap is typically 0.6 to 1.1 eV too narrow, and can close."], "caution": "Some of these results are doubtful; see the notes after them.", "values": {"host_band_gap_eV": 3.96, "stable_charges": null, "transition_levels": [{"charges": "+3/0", "above_valence_band_eV": null, "below_conduction_band_eV": null}]}, "structure": {"cell": {"a": 5.494, "c": 10.919}, "sites": [["Cu", "2a", 0, 0, 0], ["Mg", "4d", 0, 0.5, 0.25], ["Ga", "2b", 0, 0, 0.5], ["S", "8i", 0.2464, 0.2464, 0.384]], "relaxed_in": "r²SCAN", "starting_structure": "a calculated one, made by putting other elements into a structure from the Materials Project or the Crystallography Open Database and relaxing it with the learned potential PET-OMat"}, "ground_state": {"method": "r²SCAN", "program": "our DFT code", "energy_above_hull_meV_per_atom": 38, "magnetic_order": "none"}, "notes_on_the_results": {"notes": ["As the Fermi level rises through the gap, the defect's charge seems to go from +3 to 0. (+3/0) isn't settled: at a charge of +2, a further electron may well be held like the one before it, but this method can't show by how much. Whatever that state's energy, the charges +3 and +1 cross 1.26 eV above the valence-band top and 2.70 eV below the conduction-band bottom. The charge of 0 may not be stable at all, since the state at a charge of +2 may lie lower. No negative state was found to be stable in the gap.", "Counting from the valence-band top, the study from r²SCAN's energies, in HSE06's gap of 3.0 eV, has (0/−1) at 2.49 eV. That puts (0/−1) 0.47 eV below HSE06's conduction-band bottom.", "At a charge of 0, with three unpaired electrons and 97% of the atoms' spin on one Co, it has 4 S at 2.31 Å, where Mg had 4 S at 2.43 Å. At a charge of +3, with four unpaired electrons and 48% of the atoms' spin on one Co, it has 4 S at 2.22 Å, where Mg had 4 S at 2.43 Å.", "At a charge of +3, DD-RSH-CAM leaves a force of 2.2 eV/Å, net of any in the perfect cell, on an atom, so that state might gain up to some tenths of an eV by relaxing.", "These further numbers aren't settled. By DD-RSH-CAM's own states, at +3, +1, 0, −1 and −2, (+3/0) lies 1.25 eV above the valence-band top."]}, "run_times": {"this_property": ["Our DFT code, r²SCAN DFPT permittivity and Born charges with their ground state (8 atoms, 5×5×5 k-mesh, further k-points of its own for the field's response): 11 s on 16 vCPUs (AMD EPYC).", "Our DFT code, RPA@r²SCAN dielectric matrix at one q-point with its ground state (8 atoms, 4 k-points, 687 empty bands, 150 eV screening cutoff): 11 s on 16 vCPUs (AMD EPYC).", "Our DFT code, DD-RSH-CAM single point (8 atoms, 75 k-points): 32 s on 16 vCPUs (AMD EPYC).", "Our DFT code, DD-RSH-CAM's screened stand-in single point with band energies (8 atoms, 75 k-points, bands at 2 k-points): 47 s on 16 vCPUs (AMD EPYC).", "Our DFT code, r²SCAN single point (8 atoms, 75 k-points): 9 s on 4 vCPUs (Intel Xeon Platinum 8124M).", "Our DFT code, HSE06 single point with band energies (8 atoms, 75 k-points, bands at 2 k-points): 36 s on 16 vCPUs (AMD EPYC).", "Our DFT code, r²SCAN single point with band energies (8 atoms, 147 k-points, bands at 4 k-points): 6 s on 4 vCPUs (Intel Xeon 6975P-C).", "Our DFT code, r²SCAN DFPT Γ-point phonons, permittivity and Born charges with their ground state (8 atoms, 5×5×5 k-mesh, further k-points of its own for the field's response): 28 s on 16 vCPUs (AMD EPYC).", "pydefect, finite-size charge corrections, 42 runs: 1 to 3 s each on 4 vCPUs, summing to 99 s.", "Its runs, timed or not, include those on the perfect crystal, and the semilocal search for the defect's structures."]}}